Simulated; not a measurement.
{"title": "Diffusion of Ru through TaC, by C vacancies", "series": ["Guests in TaC, on the C site", "Ru in conducting carbides, on a non-metal's site"], "method": "Plane-wave PAW DFT in our DFT code, in a neutral periodic cell of the ideal crystal, of fixed size, at 0 K, with no zero-point energy or spin–orbit coupling. The learned potential PET-OMat-S 1.0 proposed starting structures, and gives none of the values. r²SCAN relaxed them with quicker settings: a 2×2×2 k-mesh, a smearing of 0.2 eV, coarser grids, larger cores for a host's late metals, and plane waves that fade out around 390 eV. r²SCAN's energies are single points at those structures, on a 5×5×5 mesh (interpolated from a coarser one) with that cutoff at 450 eV and a search for lower electronic and magnetic states, and are extrapolated from a smearing of 0.1 eV to none. PBEsol, RPBE and optB86b-vdW gave single points on the coarse mesh, with spin only where r²SCAN has moments and with those structures stretched to each one's own lattice, and take r²SCAN's correction for the mesh. HSE06 did likewise at r²SCAN's lattice, for r²SCAN's lowest form and highest saddle alone, though a hybrid on so coarse a mesh is unreliable in a conductor. Tantalum has 13 valence electrons.", "search": "The potential found 11 forms and tried 85 paths between them. r²SCAN then made 13 relaxations, screened the saddles that could matter by single points, and made 8 climbing-image elastic bands, from bent starts. No saddle's vibrations were calculated. The search allows one vacancy, within 5.7 Å of the guest, and at most one host atom on a wrong site, so it leaves out clusters of vacancies. This is diffusion through the perfect lattice, while in a real film grain boundaries are often much faster.", "definitions": "The migration barrier is the highest saddle of the lowest path found on which the guest can travel without end, over the defect's lowest form. The pair has to travel as a whole, so the vacancy must also get round the guest, or leave it and come back. A binding energy is positive where the two attract. The activation energies are the highest saddle over the lone guest on its site, with and without the cost of making the vacancy, and hold at low temperature while few guests are paired. But where a vacancy costs less than the binding energy, most guests on these sites are paired in equilibrium, so the one with equilibrium vacancies counts from the pair, and equals the migration barrier. Clusters aren't allowed for. A guest that prefers another sort of site has to pay that difference too. A removed host atom goes to a reservoir at either of two limits. Each is where the host meets that pure element (body-centred cubic Ta; diamond) or, if that comes first, where the other element's vacancies cost nothing. Each method has its own limits, which are named as in r²SCAN. These are outer bounds, which ignore antisites, the host's other compounds and any that the guest would form. A relaxation volume is by how much the defect would swell a free crystal, and directions are on the conventional cell's three axes.", "known_errors": "Against measurements, the main method's activation energies with equilibrium vacancies, taken at a pure element's chemical potential or midway between the two and not at these records' narrower limits, were 51% off on average (2.25 eV, and at worst 101% too high, for Mo in MoSi₂) for 10 cases in TiC, ZrC, NbC, NiAl, MoSi₂, TiSi₂, CoSi₂ and TiN, and 9 were too high. That misses our mark for the values. The other functionals erred alike. The cell's size and the search's limits explain a part. The rest, which wasn't tested, is probably that real samples are off stoichiometry, and diffuse by clusters of defects or along boundaries. So diffusion in a real film may be many decades faster. The barrier wasn't checked apart from the other terms. In tests, a final mesh 1.6 times as dense moved 9 barriers by 0.01 eV on average (0.4% of their size, and 0.03 eV at most), and 21 vacancies' formation energies by 0.03 eV on average (1.4% of their size, and 0.13 eV at most). Cells of twice the size moved 14 barriers by 0.09 eV on average (3.0% of their size, and 0.39 eV at most), and 12 vacancies' formation energies by 0.07 eV on average (2.3% of their size, and 0.29 eV at most). VASP in our DFT code's place moved 7 barriers by 0.01 eV on average (0.3% of their size, and 0.02 eV at most), and 4 vacancies' formation energies by 0.01 eV on average (0.3% of their size, and 0.02 eV at most). The search can miss a lower path or form. Of 53 routes that a test searched again, twice as hard and with other potentials, 4 ended with a saddle or a resting form over 0.1 eV lower, and 2 with one that much higher, by up to 23% of the barrier. Binding energies are less sure in proportion. The denser mesh moved 7 of them by 0.03 eV on average (9% of their size, and 0.06 eV at most), and the larger cells moved 10 by 0.04 eV (10%, and 0.14 eV at most).", "host": {"name": "TaC", "structure": "rock salt", "space_group": "Fm-3m (225)", "r²SCAN lattice constants, Å": [4.462, 4.462, 4.462], "r²SCAN bulk modulus, GPa": 336, "supercell": "128 sites, at least 12.62 Å from their images", "formation energy, eV per atom": {"r²SCAN": -0.74, "PBEsol": -0.68, "RPBE": -0.65, "optB86b-vdW": -0.7}, "r²SCAN mean Bader charges, e": {"Ta": 2.01, "C": -2.01}, "r²SCAN chemical potentials, in eV from the pure elements'": {"Ta-rich (where C vacancies cost nothing)": {"Ta": -0.85, "C": -0.63}, "C-rich": {"Ta": -1.48, "C": 0.0}}}, "values": {"migration barrier, eV": {"r²SCAN": 2.78, "PBEsol": 2.73, "RPBE": 2.54, "optB86b-vdW": 2.73, "HSE06": 2.85}, "vacancy's formation energy, eV": {"against pure C": {"r²SCAN": 0.63, "PBEsol": 0.43, "RPBE": 0.42, "optB86b-vdW": 0.6}, "Ta-rich (where C vacancies cost nothing)": {"r²SCAN": 0.0, "PBEsol": 0.0, "RPBE": 0.0, "optB86b-vdW": 0.0}, "C-rich": {"r²SCAN": 0.63, "PBEsol": 0.43, "RPBE": 0.42, "optB86b-vdW": 0.6}}, "activation energy with equilibrium vacancies, eV": {"Ta-rich (where C vacancies cost nothing)": {"r²SCAN": 2.78, "PBEsol": 2.73, "RPBE": 2.54, "optB86b-vdW": 2.73}, "C-rich": {"r²SCAN": 3.32, "PBEsol": 3.04, "RPBE": 2.82, "optB86b-vdW": 3.21}}, "binding energy of the lowest pair, eV": {"r²SCAN": 0.1, "PBEsol": 0.12, "RPBE": 0.13, "optB86b-vdW": 0.12}, "activation energy at a fixed concentration of vacancies, eV": {"r²SCAN": 2.69, "PBEsol": 2.61, "RPBE": 2.4, "optB86b-vdW": 2.61}, "r²SCAN binding energy of a pair 5.46 Å apart, eV": 0.1, "the path's highest hop that moves the guest": {"in which": "the guest moves 2.88 Å", "its top over the lowest pair, eV": {"r²SCAN": 1.42, "PBEsol": 1.54, "RPBE": 1.33, "optB86b-vdW": 1.56}}, "directions": "That barrier is for travel in all three dimensions.", "agreement": "r²SCAN, PBEsol, RPBE and optB86b-vdW put the migration barrier from 2.54 to 2.78 eV, a spread of 9% of r²SCAN's value."}, "rates": {"about": "Each is log₁₀ of a rate in s⁻¹, as ν exp(−E/kT) with that functional's energy. ν is 17 THz, the frequency in a sine-shaped well of the limiting hop's r²SCAN height, length and mass. That leaves out the entropy and the number of equivalent hops, which can add two or more decades, and an error of 0.1 eV is 0.75 decades at 400 °C.", "one pair's passages over the highest saddle": {"100 °C": {"r²SCAN": -24.4, "PBEsol": -23.6, "RPBE": -21.0, "optB86b-vdW": -23.6}, "400 °C": {"r²SCAN": -7.6, "PBEsol": -7.2, "RPBE": -5.8, "optB86b-vdW": -7.2}, "800 °C": {"r²SCAN": 0.2, "PBEsol": 0.4, "RPBE": 1.3, "optB86b-vdW": 0.4}}}, "the lowest form, in r²SCAN": {"form": "The guest is on a site of C, 0.01 Å from its centre. Empty site: C (5.5 Å from the guest).", "guest's nearest atoms' distances, Å": {"Ta": [2.41, 2.41, 2.43, 2.43, 2.43, 2.43]}, "guest's Bader charge, e": -1.39, "guest's Bader volume, Å³": 16.8, "guest's moment, μB": 0.0, "relaxation volume, Å³": 11.9, "atoms around the guest (x y z from it, Å)": "Ta 0.01 -2.41 -0.01; Ta -2.41 0.01 -0.01; Ta 2.43 0.00 0.00; Ta 0.02 0.02 -2.43; Ta 0.00 2.43 0.00; Ta 0.03 0.03 2.43; C -2.25 -2.24 -0.01; C 0.01 -2.24 2.25; C -2.24 0.01 2.25; C 2.26 -2.25 -0.01; C 2.26 0.02 2.25; C -2.25 2.26 -0.01; C 0.02 2.26 2.25; C 2.26 2.26 0.00; C 0.00 -2.25 -2.26; C -2.25 0.00 -2.26; C 2.26 0.00 -2.26; C 0.00 2.26 -2.26"}, "the highest saddle, in r²SCAN": {"on a hop in which": "an atom of C moves 1.88 Å", "that atom's nearest atoms' distances, Å": {"Ta": [2.02, 2.04, 2.1, 2.59], "Ru": [2.03], "C": [2.47]}, "guest's nearest atoms' distances, Å": {"C": [2.03], "Ta": [2.39, 2.41, 2.43, 2.46, 2.49, 2.5]}, "guest's Bader charge, e": -1.11, "guest's Bader volume, Å³": 15.9, "guest's moment, μB": 0.0, "relaxation volume, Å³": 16.8, "atoms around the guest (x y z from it, Å)": "C 1.28 1.40 0.71; Ta -0.01 -0.08 -2.39; Ta -2.41 -0.07 0.05; Ta 0.04 -0.09 2.42; Ta -0.02 -2.46 0.02; Ta -0.21 2.48 -0.10; Ta 2.49 -0.17 0.01; C -0.03 2.21 -2.22; C 2.24 -0.06 -2.20; C -2.27 -0.06 -2.23; C -2.25 -0.05 2.27; C -2.32 2.21 0.02; C -0.01 -2.32 -2.23; C -0.01 -2.29 2.29; C -2.27 -2.32 0.03; C 2.25 -2.34 0.03; C 2.30 -0.15 2.35"}, "path": {"about": "Energies here are r²SCAN's with the quicker settings, over form A, which is the lowest with the final ones. These hops can be repeated without end, and each round advances the guest by 1.58 Å along [1 1 0] on average.", "forms": {"A": {"energy, eV": 0.0, "form": "The guest is on a site of C, 0.01 Å from its centre. Empty site: C (5.5 Å from the guest)."}, "B": {"energy, eV": 0.23, "form": "The guest is on a site of C, 0.14 Å from its centre. Empty site: C (3.0 Å from the guest)."}, "C": {"energy, eV": 2.67, "form": "The guest is on a site of C, 0.09 Å from its centre. Empty or shared sites: C (3.2 Å from the guest), C (3.2 Å from the guest). An atom of C lies off the sites, 1.98 Å from the guest."}}, "hops": [{"from": "B", "to": "C", "in which": "an atom of C moves 1.88 Å", "top, eV": 2.85}, {"from": "C", "to": "B", "in which": "an atom of C moves 1.88 Å", "top, eV": 2.85}, {"from": "B", "to": "B", "in which": "the guest moves 2.88 Å", "top, eV": 1.49}]}, "run_times": ["r²SCAN relaxation of the perfect supercell, in our DFT code (128 atoms): 65 s on 16 vCPUs (AMD EPYC).", "r²SCAN single points at the full cutoff, on the fine mesh with a search for lower electronic states, and on the coarse mesh, in our DFT code, 6 runs (127 to 128 atoms): 529 to 914 s each on 16 vCPUs (AMD EPYC).", "single points in PBEsol, RPBE, optB86b-vdW, in our DFT code, 4 runs (127 to 128 atoms): 106 to 443 s each on 8 vCPUs (AMD EPYC).", "relaxations of a reference crystal or molecule in each functional, in our DFT code, 8 runs (1 to 8 atoms): 5 to 21 s each on 8 vCPUs (AMD EPYC).", "a search for forms and paths with the learned potential PET-OMat-S 1.0, which only proposes structures (127 atoms): 2,031 s on 8 vCPUs (AMD EPYC).", "a stretch of the search for the lowest path, which is many r²SCAN relaxations and elastic bands, in our DFT code, 2 runs (127 atoms): 973 to 3,146 s each on 16 vCPUs (AMD EPYC).", "single points in HSE06, in our DFT code (127 atoms): 50 s on one H100.", "a search for single sites' forms with the learned potential PET-OMat-S 1.0, which only proposes structures, 2 runs (127 to 128 atoms): 119 to 240 s each on 4 vCPUs (AMD EPYC, Intel Xeon).", "r²SCAN relaxations of one site, in our DFT code, 2 runs (127 to 128 atoms): 63 to 263 s each on 8 vCPUs (AMD EPYC)."]}